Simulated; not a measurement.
{"formula": "BiNpCl6", "space_group": "R-3", "property": "effective masses", "method": {"name": "r²SCAN+rVV10 without spin–orbit coupling or phonons, as the bare bands' conductivity masses, averaged over each edge's carriers at 300 K", "program": "The DFT code and BoltzTraP2 26.3.1"}, "notes": ["A carrier's mass is the harmonic mean over directions.", "The distance to the next band is the least at one k-point, among the states within 0.1 eV of the edge.", "A density-of-states mass is that of one band with both spins which would hold as many carriers.", "The moments are held in their order, which a real crystal may have lost at 300 K. Another order, even of nearly the same energy, can halve or double a heavy mass.", "In reality an actinide's 5f bands are much changed by spin–orbit coupling and by correlation, which are left out, so the figures for any edge that is made of them are only a rough guide.", "Coordinates of k are in the reciprocal axes of the conventional cell.", "The remaining notes are on the crystal's structure and ground state.", "A partly filled 5f shell has several states in r²SCAN, and a calculation can end in one that is up to 0.1 eV per atom above the lowest, with another gap and another ranking of the magnetic orders.", "The ground state's moments on neptunium are the spins alone, without the orbital moments that spin–orbit coupling brings. The real moments on neptunium, and their order, may be quite different, or they may vanish.", "r²SCAN puts the filled 5f levels of neptunium too high and the empty ones too low, so the real gap may be much wider than r²SCAN's, as it was by 1.5 to 2 eV in our tests of three dioxides.", "With spin–orbit coupling a gap in r²SCAN+rVV10 is usually too narrow, so it needn't be nearer the real one than the gap without.", "r²SCAN+rVV10 can choose the wrong magnetic order, or give one to a crystal that really has none."], "caution": "Some of these results are doubtful; see the notes after them.", "structure": {"cell": {"a": 6.54, "c": 19.001}, "sites": [["Bi", "3a", 0, 0, 0], ["Np", "3b", 0, 0, 0.5], ["Cl", "18f", 0.0005, 0.3206, 0.2513]], "relaxed_in": "r²SCAN+rVV10", "starting_structure": "a calculated one from the Alexandria database"}, "values": {"electron_mass_mₑ": 13, "electron_masses_by_direction_mₑ": {"in the ab plane": 14, "along c": 12}, "electron_density_of_states_mass_mₑ": 13, "effective_density_of_conduction_states_at_300_K_per_cm3": 1.2e+21, "conduction_bottom_at": "near k = (0.37, −0.17, 0.82)", "distance_to_the_next_conduction_band_of_its_spin_eV": 0.0, "distance_to_the_conduction_bottom_of_the_other_spin_eV": 0.29, "hole_mass_mₑ": 9.4, "hole_masses_by_direction_mₑ": {"in the ab plane": 7.8, "along c": 16}, "hole_density_of_states_mass_mₑ": 3.6, "effective_density_of_valence_states_at_300_K_per_cm3": 1.7e+20, "valence_top_at": "zone-boundary point k = (0, 0, 1.5)", "distance_to_the_next_valence_band_of_its_spin_eV": 0.08, "distance_to_the_valence_top_of_the_other_spin_eV": 2.24}, "ground_state": {"method": "r²SCAN+rVV10", "program": "dft", "energy_above_hull_meV_per_atom": 76, "magnetic_order": "ferromagnetic", "kind_of_order_is_decided_in_this_method": false}, "notes_on_the_results": {"notes": ["Spin–orbit coupling, which is left out, takes much of r²SCAN+rVV10's gap, so the real masses may be far from these, and even several times lighter.", "HSE06 puts the conduction bottom at zone-boundary point k = (0.5, 0, 0.5), so the electrons' masses may differ from these.", "The remaining notes are on the crystal's structure and ground state.", "The magnetic order is undecided, since the lowest states are too close to rank with confidence.", "The gap depends on the order: in r²SCAN+rVV10 and on the same k-points, another state, with opposed spins and no net moment, has a gap that is 0.10 eV wider."], "on_the_method": {"known_error": "We have no test on magnets or on bands as narrow as its electrons' and holes', whose masses depend strongly on the functional, and whose real carriers often hop as small polarons."}}, "run_times": {"this_property": ["r²SCAN+rVV10 single point with band energies, 6 runs (8 atoms, 200 k-points, spin-polarised): from 20 s (bands at 1 k-point) to 70 s (bands at 280 k-points) on 16 vCPUs (Intel Xeon), summing to 4.3 min.", "BoltzTraP2, band interpolation and Boltzmann transport (8 atoms, 12 bands, 547 irreducible k-points): 6 s on 4 vCPUs (AMD EPYC).", "Together these used 69 vCPU-minutes."]}}